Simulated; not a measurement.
{"formula": "Ge(N2H6)F6·H2O", "space_group": "Pnma", "property": "relaxed structure and formation energy", "method": {"name": "r²SCAN+rVV10", "program": "dft", "known_error": "On molecular and organic crystals with hydrogen in our tests, none with a Hubbard U, it put 14 formation energies 0.1 eV per atom below their measured enthalpies, and made volumes 5% too small, on average. Its competing phases and elements may have used any of our builds. Put on one zero, their energies agreed within 0.13 meV per atom in nine of ten, but about one magnetic run in fifty ended in another state."}, "notes": ["The hull is built from a list of measured and predicted phases of these elements, in the same method. Most of those were relaxed by a learned potential and then loosely by DFT, which in a few left the potential's cell as it was.", "The formation energy leaves out zero-point energy, which matters with so much hydrogen, and in our tests those of compounds rich in N–H bonds lay 0.06 to 0.19 eV per atom below their measured enthalpies.", "The cohesive energy is relative to free atoms, and not to free molecules.", "A label such as H1 counts that element's sites, in the structure's order.", "Our list of phases has no other structure of this formula, so none was compared.", "In a crystal of molecules, the gap in r²SCAN+rVV10 was typically 35 to 45% narrower than by G₀W₀ in our tests."], "structure": {"cell": {"a": 8.721, "b": 9.103, "c": 7.271}, "sites": [["N", "8d", 0.0394, 0.0295, 0.0782], ["H", "4c", 0.2656, 0.25, 0.8526], ["H", "4c", 0.3201, 0.25, 0.057], ["H", "8d", 0.0407, 0.5767, 0.8356], ["H", "8d", 0.0921, 0.5558, 0.1461], ["H", "8d", 0.1211, 0.1086, 0.0351], ["Ge", "4c", 0.1574, 0.25, 0.4875], ["O", "4c", 0.2282, 0.25, 0.9791], ["F", "4c", 0.3372, 0.25, 0.6262], ["F", "4c", 0.4907, 0.25, 0.1615], ["F", "8d", 0.0811, 0.1119, 0.6335], ["F", "8d", 0.2429, 0.1101, 0.3449]], "relaxed_in": "r²SCAN+rVV10", "before_relaxation": {"source": "a measured one from the Crystallography Open Database", "space_group": "Pnma", "cell": {"a": 8.869, "b": 9.292, "c": 7.4}, "sites": [["N", "8d", 0.0321, 0.0264, 0.082], ["H", "4c", 0.248, 0.25, 0.871], ["H", "4c", 0.289, 0.25, 0.066], ["H", "8d", 0.043, 0.545, 0.85], ["H", "8d", 0.058, 0.544, 0.143], ["H", "8d", 0.097, 0.089, 0.059], ["Ge", "4c", 0.1575, 0.25, 0.489], ["O", "4c", 0.2199, 0.25, 0.9853], ["F", "4c", 0.3334, 0.25, 0.6212], ["F", "4c", 0.4941, 0.25, 0.153], ["F", "8d", 0.0846, 0.1158, 0.6327], ["F", "8d", 0.24, 0.1138, 0.3487]]}}, "values": {"formation_energy_eV_per_atom": -1.477, "energy_above_hull_meV_per_atom": 65, "cohesive_energy_eV_per_atom": 3.73, "band_gap_eV": 6.72, "gap_is_direct": false, "least_direct_gap_eV": 6.79, "density_g_per_cm3": 2.75, "volume_Å3_per_atom": 8.02, "magnetic_order": "none", "dimensions_of_bonding": 0, "is_polar": false, "nearest_neighbours_Å": {"H–O": 0.98, "N–H": 1.03, "H–F": 1.67, "Ge–F": 1.77}, "neighbours": {"N": "3 H (2 at 1.03 and 1 at 1.06 Å) and 1 N at 1.43 Å", "H1": "1 O at 0.98 Å, facing 1 F at 1.76 Å (O–H···F 179°)", "H2": "1 O at 0.98 Å, facing 1 F at 1.67 Å (O–H···F 172°)", "H3 and H4": "1 N at 1.03 Å, facing 1 F at 1.88 to 1.91 Å (N–H···F 135 to 145°)", "H5": "1 N at 1.06 Å, facing 1 O at 1.64 Å (N–H···O 171°)", "Ge": "6 F at 1.77 to 1.86 Å [GeF₆ octahedron]", "O": "2 H at 0.98 Å (106° apart)", "F1 and F2": "1 H at 1.67 to 1.76 Å (bonded to another atom) and 1 Ge at 1.81 to 1.86 Å", "F3 and F4": "1 Ge at 1.77 to 1.80 Å"}, "lowest_mixture_of_other_formulas": [{"formula": "(NH4)2GeF6", "space_group": "P6_3mc", "share_of_atoms": 0.63, "formation_energy_eV_per_atom": -1.548, "structure_is_by_analogy": true}, {"formula": "(H3O)2GeF6·2H2O", "space_group": "P2_1/c", "share_of_atoms": 0.247, "formation_energy_eV_per_atom": -1.623, "structure_is_by_analogy": true}, {"formula": "(H3O)GeF5", "space_group": "P2_1", "share_of_atoms": 0.067, "formation_energy_eV_per_atom": -2.016, "structure_is_from": "our own calculations"}, {"formula": "N2", "space_group": "P4_2/mnm", "share_of_atoms": 0.037, "formation_energy_eV_per_atom": -0.047, "structure_is_from": "the Materials Project"}, {"formula": "(H3O)(HF)3F", "space_group": "P-1", "share_of_atoms": 0.018, "formation_energy_eV_per_atom": -1.541, "structure_is_from": "the Materials Project"}], "energy_above_that_mixture_meV_per_atom": 65}, "measured": ["Measured at an unlisted temperature: a = 8.869 Å, b = 9.292 Å and c = 7.400 Å (Frlec et al., Acta Crystallographica B 37, 666, 1981; COD 2106956). The relaxed volume is 5.3% smaller. In the measured cell, the relaxed fractional coordinates put every atom but H within 0.09 Å of its measured place, and every H within 0.34 Å. A measured place of H is often rough, above all where it was found with X-rays, which hardly see H and put it too near the atom that it is bonded to.", "Measured: volume 8.47 Å³/atom (diffraction)."], "notes_on_the_results": {"notes": ["DFT reaches this structure both by itself and after a learned potential has taken the relaxation's first steps. No distortion of lower symmetry was looked for, except any that an order of spins or orbitals brings, so the crystal may be unstable against one.", "Its volume ends 5% smaller than in the measured structure from which it began. The calculation leaves out thermal and zero-point expansion.", "The strongest bonds, judged by their lengths, form separate N₂H₆, GeF₆ and H₂O groups, and the shortest contact between those is H–O at 1.64 Å. Between atoms other than H it is O–F at 2.65 Å.", "The formation energy is relative to N₂ molecules, H₂ molecules, diamond Ge, O₂ molecules and F₂ molecules.", "The relaxed crystal is itself among the listed phases, one from the Materials Project, and the Materials Project or the COD lists a sample in its space group.", "No moments survive from a start with parallel spins.", "The band gap is indirect, from a point near k = (0, 0, 0.4) to Γ. The least direct gap lies at Γ. Here k is in the reciprocal axes of the conventional cell."]}, "run_times": {"relaxation_and_ground_state": ["The learned potential PET-MAD, first guess at the structure, which DFT may not use (72 atoms): 38 s on 4 vCPUs (AMD EPYC).", "r²SCAN+rVV10 single point (72 atoms, 16 k-points, spin-polarised): 53 s on 4 vCPUs (Intel Xeon 6975P-C).", "r²SCAN+rVV10 single point (72 atoms, 3×3×3 k-mesh, spin-polarised): 3 s on one H100 GPU.", "r²SCAN+rVV10 relaxation, 2 runs (72 atoms): 19 s (16 k-points, 9 steps) and 19 s (3×3×3 k-mesh, 6 steps) on 16 vCPUs.", "r²SCAN+rVV10 relaxation, 2 runs (72 atoms): 3 s (72 k-points, 2 steps) and 5 s (3×3×3 k-mesh, 7 steps) on one H100 GPU.", "r²SCAN+rVV10 single point with band energies (72 atoms, 16 k-points, bands at 39 k-points): 9 s on 16 vCPUs (AMD EPYC 9R45).", "r²SCAN+rVV10 single point with band energies, 2 runs (72 atoms, 16 k-points): 42 s (bands at 19 k-points) and 45 s (bands at 6 k-points) on 4 vCPUs (Intel Xeon).", "Together these used 24 vCPU-minutes and 12 s of an H100."]}}